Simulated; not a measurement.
{"formula": "ZnMo2O7", "space_group": "P2_1", "property": "Seebeck coefficient against doping and temperature", "of": {"carriers": "electrons"}, "method": {"name": "Boltzmann equation at a constant relaxation time, on r²SCAN's bands with spin–orbit coupling", "program": "The DFT code and BoltzTraP2 26.3.1", "known_error": "In our only tests with gaps over 1 eV in r²SCAN, on three oxides and TiCoSb, whose gaps reach 2.2 eV, it fell short of all 14 measured coefficients, typically by a third. Our checks add no k-points between the lines that a note describes, so a value can occasionally be off by several times what they show, above all where many bands cross near an edge, as in a supercell."}, "notes": ["Each mass is that of one parabolic band with as many electrons and the same conductivity or Seebeck coefficient.", "The values without an axis are for grains of all orientations side by side. In so low a symmetry the axes are the conductivity's principal ones, which are found anew at each doping and temperature.", "While one sign of carrier conducts, the coefficient depends on how the relaxation time changes with energy, and not on its length. The second set of values has scattering in proportion to the density of states, which in doped crystals missed measurements by more, nearly always falling short, and sometimes had the wrong sign.", "Doping only moves the Fermi level in the static crystal's bands, which is crude at 10²¹ per cm³. Phonon drag and polarons are left out, and whether the crystal can be so doped or so heated isn't calculated.", "The remaining notes are on the crystal's structure and ground state.", "In a wide-gap oxide of Ti, V, Nb, Ta, Mo or W, the gap in r²SCAN is typically 0 to 15% below the measured edge of absorption, by our tests."], "caution": "Some of these results are doubtful; see the notes after them.", "values": {"net_doping_per_cm3": [1e+18, 1e+19, 1e+20, 1e+21], "seebeck_coefficient_microvolt_per_K": {"300 K": [-751, -553, -355, -165], "600 K": [-830, -632, -434, -239], "900 K": [-861, -663, -464, -266]}, "seebeck_coefficient_with_scattering_by_density_of_states_microvolt_per_K": {"300 K": [-711, -513, -316, -131], "600 K": [-806, -608, -410, -220], "900 K": [-858, -660, -462, -268]}, "seebeck_coefficient_by_axis_microvolt_per_K": {"best conducting": {"300 K": [-738, -540, -342, -146], "600 K": [-800, -602, -403, -206], "900 K": [-828, -629, -431, -258]}, "second": {"300 K": [-750, -551, -353, -158], "600 K": [-806, -607, -409, -210], "900 K": [-927, -728, -530, -302]}, "third": {"300 K": [-818, -620, -426, -261], "600 K": [-924, -725, -527, -328], "900 K": [-830, -632, -434, -234]}}, "conductivity_over_relaxation_time_1e18_per_ohm_m_s": {"300 K": [0.0024, 0.024, 0.24, 2.1], "600 K": [0.0018, 0.018, 0.18, 1.7], "900 K": [0.0015, 0.015, 0.15, 1.5]}, "conductivity_over_relaxation_time_by_axis_1e18_per_ohm_m_s": {"best conducting": {"300 K": [0.0037, 0.037, 0.36, 3.1], "600 K": [0.0023, 0.023, 0.23, 2.1], "900 K": [0.0017, 0.017, 0.17, 1.6]}, "second": {"300 K": [0.0027, 0.027, 0.27, 2.4], "600 K": [0.0018, 0.018, 0.18, 1.7], "900 K": [0.0015, 0.015, 0.15, 1.5]}, "third": {"300 K": [0.00077, 0.0076, 0.076, 0.77], "600 K": [0.0012, 0.012, 0.12, 1.3], "900 K": [0.0014, 0.013, 0.13, 1.3]}}, "fermi_level_above_the_conduction_band_bottom_eV": {"300 K": [-0.17, -0.11, -0.05, 0.02], "600 K": [-0.39, -0.27, -0.15, -0.03], "900 K": [-0.63, -0.45, -0.27, -0.09]}, "conductivity_mass_in_electron_masses": {"300 K": [12, 12, 12, 13], "600 K": [16, 16, 16, 17], "900 K": [19, 19, 19, 19]}, "seebeck_mass_in_electron_masses": {"300 K": [7.3, 7.3, 7.3, 7.0], "600 K": [6.8, 6.8, 6.8, 6.7], "900 K": [5.7, 5.7, 5.7, 5.6]}, "highest_power_factor_over_relaxation_time_1e10_W_per_m_K2_s": {"300 K": 5.7, "600 K": 9.6, "900 K": 10}, "doping_at_that_power_factor_per_cm3": {"300 K": 9e+20, "600 K": 1e+21, "900 K": 1e+21}, "seebeck_coefficient_at_that_power_factor_microvolt_per_K": {"300 K": -174, "600 K": -239, "900 K": -266}, "gap_of_these_bands_eV": 3.65}, "structure": {"cell": {"a": 5.303, "b": 8.843, "c": 7.757, "beta": 84.76}, "sites": [["Zn", "2a", 0.148, 0, 0.3988], ["Mo", "2a", 0.3249, 0.4749, 0.8893], ["Mo", "2a", 0.3853, 0.6155, 0.3385], ["O", "2a", 0.0248, 0.5058, 0.8195], ["O", "2a", 0.1965, 0.4894, 0.4658], ["O", "2a", 0.2543, 0.7882, 0.409], ["O", "2a", 0.3099, 0.0889, 0.5983], ["O", "2a", 0.4023, 0.2853, 0.8654], ["O", "2a", 0.3266, 0.5333, 0.1191], ["O", "2a", 0.4558, 0.0772, 0.244]], "relaxed_in": "r²SCAN", "starting_structure": "a calculated one from the Alexandria database"}, "ground_state": {"method": "r²SCAN", "program": "dft", "energy_above_hull_meV_per_atom": 52, "magnetic_order": "none"}, "notes_on_the_results": {"notes": ["The electrons are so heavy that they may hop rather than move in bands, which the calculation assumes.", "The bands have a gap of 3.65 eV, against a gap of 3.67 eV without spin–orbit coupling.", "Within 0.3 eV of their bottom, the conduction bands have minima at the zone-boundary point k = (0.5, 0, 0) (one valley), at the zone-boundary point k = (0.5, 0.5, 0) (one valley, 0.06 eV higher), at the zone-boundary point k = (0, 0, 0.5) (one valley, in one spin–orbit branch, 0.08 eV higher), at the zone-boundary point k = (0.5, 0, 0.5) (one valley, 0.14 eV higher) and further off at other points. Here k is in the reciprocal axes of the conventional cell. Valleys with a barrier of under 15 meV between them count as one. Where the coupling parts the spins, a valley that is named for a point may lie beside it. Where two bands cross, the interpolation can make the crossing look like a valley.", "The sums count the calculated bands' states within 1.2 eV of the band edges, with BoltzTraP2's limit on the Fermi function's argument (fd._FD_XMAX) set to 60. For the second set, our script finds the mean squared velocity at each energy in bins of 0.005 meV, on up to eight randomly shifted k-meshes.", "BoltzTraP2 interpolated the bands from 280 k-points that symmetry leaves distinct, and misses further points near the edges by about 1 meV. The crystal's lattice planes lie up to 8.8 Å apart, so each k-point near a band edge was put on a line of 12 across the zone, at right angles to those planes. As a check, the sums were repeated with lines of half as many, and with a Fourier series that is smoother from one line to the next, each time with other random shifts. That changes the given tables of Seebeck coefficients and conductivities by 5% or less, with a coefficient's size taken as at least 86 μV/K and at most 500.", "The highest power factor is sought among the dopings of 10¹⁷ to 10²¹ per cm³ that give the coefficient the carriers' own sign, and leave the Fermi level within 0.5 eV of the gap. At 600 and 900 K it is still rising at one of those limits.", "The remaining notes are on the crystal's structure and ground state.", "The crystal's relaxation moved far from the starting structure."]}, "run_times": {"this_property": ["r²SCAN+SOC single point with band energies, 2 runs (20 atoms, 36 k-points): 37 s (bands at 42 k-points) and 59 s (bands at 74 k-points) on 16 vCPUs (AMD EPYC).", "r²SCAN+SOC single point with band energies (20 atoms, 36 k-points, bands at 194 k-points): 2.5 min on 16 vCPUs (Intel Xeon).", "BoltzTraP2, band interpolation and Boltzmann transport, 3 runs (20 atoms, 46 bands): from 30 s to 43 s (both of those: 280 irreducible k-points) on 4 vCPUs (AMD EPYC), summing to 1.8 min.", "BoltzTraP2, band interpolation and search for valleys (20 atoms, 46 bands, 92 irreducible k-points): 2 s on 4 vCPUs (AMD EPYC).", "Together these used 73 vCPU-minutes."]}}